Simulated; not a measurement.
{"series": "A free film of ZrO2, 6 layers of cations thick, with 4 in each, at its crystal's own lattice, doped with 1 × (1 Si for Zr) in the cell", "what_changes": "the phase and its face", "about": "These values are gathered from the members' own records, and the series may have further members that aren't given here. A pair of members is compared in the methods that have both. The methods disagree on it if two put it in opposite orders, each by more than any stated margin, and it's otherwise too close to tell if one is within that margin. Signs are counted likewise. A percentage is null where the mean size is within the margin. Agreement between methods doesn't show that they're right.", "quantities": [{"quantity": "the segregation energy from the middle to the top layer, in eV for each atom of the first-named dopant", "methods_and_checks": ["Single points, in VASP unless another code is named, on r²SCAN+rVV10 structures that the learned potential PET-MAD searched, at 0 K with static nuclei. One-shot HSE06 is HSE06's energy and levels on r²SCAN+rVV10's orbitals, without self-consistency. Each member is in the lowest form that was found to keep its phase and its dopants' depth, and their sites in those needn't be alike. r²SCAN+rVV10's segregation energies, against 4 estimated from annealed surfaces (Y in ZrO2 and Al2O3, Ca in MgO and Mg in Al2O3): 143% off on average (our mark is 50%), and 3 are too large in size; 4 of 4 have the right sign. This missed our marks. Their trends across dopants, and the solution energies, are unchecked. A search with twice the effort, from another seed, found a lower form, by over 0.05 eV a cell, in 3 of 35 of the dopants' depths that keep their phase. The largest gain was 1.05 eV a cell, or 70% of their mean solution energy."], "members": [{"member": "antipolar orthorhombic (Pbca), (001)", "note": "Its record lists doubts. Both faces are grooved, as each outer plane has only half of its cations, in ridges. The layers here are equal groups of cations in order of height, so the top one is the ridge and half of the plane under it, and the second has the rest of that plane and half of the next. The middle has that one's other half, so a dopant there can lie as near a face as one in the second layer. Depths count from halfway up the ridge.", "r²SCAN+rVV10": -2.349, "r²SCAN": -2.117, "PBEsol": -2.07, "LDA": -2.401, "one-shot HSE06": -1.932}, {"member": "monoclinic (P2₁/c), (-111)", "r²SCAN+rVV10": -1.146, "r²SCAN": -1.111, "PBEsol": -1.111, "LDA": -1.158, "one-shot HSE06": -1.22}, {"member": "monoclinic (P2₁/c), (001)", "note": "Its record lists doubts.", "r²SCAN+rVV10": -1.845, "r²SCAN": -1.931, "PBEsol": -1.958, "LDA": -2.038, "one-shot HSE06": -2.196}, {"member": "monoclinic (P2₁/c), (111)", "r²SCAN+rVV10": -1.67, "r²SCAN": -1.597, "PBEsol": -1.614, "LDA": -1.811, "one-shot HSE06": -1.665}, {"member": "polar orthorhombic (Pca2₁), (001), with 2 × (OH⁻ added on the polarisation's positive face and H⁺ added on its negative one)", "note": "Its top is the polarisation's negative face.", "r²SCAN+rVV10": -1.879, "r²SCAN": -1.84, "PBEsol": -1.902, "LDA": -2.06, "one-shot HSE06": -2.054}, {"member": "polar orthorhombic (Pca2₁), (010)", "note": "Its record lists doubts.", "r²SCAN+rVV10": -0.907, "r²SCAN": -0.972, "PBEsol": -0.819, "LDA": -0.815, "one-shot HSE06": -1.208}, {"member": "polar orthorhombic (Pca2₁), (100)", "note": "The film leaves its phase with the dopants in the second layer and in the middle, so no value here counts from that. The undoped film may have such a lower form too, whether or not its own record has found one, so this doesn't show that the dopants cause it."}, {"member": "polar orthorhombic (Pca2₁), (111), with 1 × (OH⁻ added on the polarisation's positive face and H⁺ added on its negative one)", "note": "Its record lists doubts. Its top is the polarisation's negative face.", "r²SCAN+rVV10": -1.385, "r²SCAN": -1.352, "PBEsol": -1.411, "LDA": -1.465, "one-shot HSE06": -1.413}, {"member": "tetragonal (P4₂/nmc), (101)", "r²SCAN+rVV10": -0.12, "r²SCAN": -0.152, "PBEsol": -0.087, "LDA": -0.005, "one-shot HSE06": -0.214}], "agreement": {"margin": 0.03, "all methods": {"on_each_member's_sign": {"agree": 7, "disagree": 0, "too_close_to_tell": 1}, "on_each_pair's_order": {"agree": 24, "disagree": 3, "too_close_to_tell": 1}}, "r²SCAN against r²SCAN+rVV10": {"on_each_member's_sign": {"agree": 8, "disagree": 0}, "on_each_pair's_order": {"agree": 27, "disagree": 1}, "mean_difference": 0.0286, "mean_absolute_difference_as_percent_of_the_mean_size": 5.3, "mean_absolute_difference_in_changes_between_members_as_percent_of_their_mean_size": 13.7}, "PBEsol against r²SCAN+rVV10": {"on_each_member's_sign": {"agree": 8, "disagree": 0}, "on_each_pair's_order": {"agree": 27, "disagree": 1}, "mean_difference": 0.0411, "mean_absolute_difference_as_percent_of_the_mean_size": 5.8, "mean_absolute_difference_in_changes_between_members_as_percent_of_their_mean_size": 15.6}, "LDA against r²SCAN+rVV10": {"on_each_member's_sign": {"agree": 7, "disagree": 0, "too_close_to_tell": 1}, "on_each_pair's_order": {"agree": 27, "disagree": 0, "too_close_to_tell": 1}, "mean_difference": -0.0565, "mean_absolute_difference_as_percent_of_the_mean_size": 7.7, "mean_absolute_difference_in_changes_between_members_as_percent_of_their_mean_size": 17.2}, "one-shot HSE06 against r²SCAN+rVV10": {"on_each_member's_sign": {"agree": 8, "disagree": 0}, "on_each_pair's_order": {"agree": 24, "disagree": 3, "too_close_to_tell": 1}, "mean_difference": -0.0751, "mean_absolute_difference_as_percent_of_the_mean_size": 12.8, "mean_absolute_difference_in_changes_between_members_as_percent_of_their_mean_size": 32.2}}}, {"quantity": "the segregation energy from the middle to the second layer, in eV for each atom of the first-named dopant", "methods_and_checks": ["Single points, in VASP unless another code is named, on r²SCAN+rVV10 structures that the learned potential PET-MAD searched, at 0 K with static nuclei. One-shot HSE06 is HSE06's energy and levels on r²SCAN+rVV10's orbitals, without self-consistency. Each member is in the lowest form that was found to keep its phase and its dopants' depth, and their sites in those needn't be alike. r²SCAN+rVV10's segregation energies, against 4 estimated from annealed surfaces (Y in ZrO2 and Al2O3, Ca in MgO and Mg in Al2O3): 143% off on average (our mark is 50%), and 3 are too large in size; 4 of 4 have the right sign. This missed our marks. Their trends across dopants, and the solution energies, are unchecked. A search with twice the effort, from another seed, found a lower form, by over 0.05 eV a cell, in 3 of 35 of the dopants' depths that keep their phase. The largest gain was 1.05 eV a cell, or 70% of their mean solution energy."], "members": [{"member": "antipolar orthorhombic (Pbca), (001)", "note": "Its record lists doubts. Both faces are grooved, as each outer plane has only half of its cations, in ridges. The layers here are equal groups of cations in order of height, so the top one is the ridge and half of the plane under it, and the second has the rest of that plane and half of the next. The middle has that one's other half, so a dopant there can lie as near a face as one in the second layer. Depths count from halfway up the ridge.", "r²SCAN+rVV10": -1.486, "r²SCAN": -1.254, "PBEsol": -1.428, "LDA": -1.722, "one-shot HSE06": -1.15}, {"member": "monoclinic (P2₁/c), (-111)", "r²SCAN+rVV10": -0.058, "r²SCAN": -0.044, "PBEsol": -0.114, "LDA": -0.169, "one-shot HSE06": -0.104}, {"member": "monoclinic (P2₁/c), (001)", "note": "Its record lists doubts.", "r²SCAN+rVV10": -0.403, "r²SCAN": -0.473, "PBEsol": -0.445, "LDA": -0.384, "one-shot HSE06": -0.572}, {"member": "monoclinic (P2₁/c), (111)", "r²SCAN+rVV10": -0.578, "r²SCAN": -0.521, "PBEsol": -0.545, "LDA": -0.74, "one-shot HSE06": -0.616}, {"member": "polar orthorhombic (Pca2₁), (010)", "note": "Its record lists doubts.", "r²SCAN+rVV10": -0.894, "r²SCAN": -0.913, "PBEsol": -0.87, "LDA": -0.927, "one-shot HSE06": -1.029}, {"member": "polar orthorhombic (Pca2₁), (100)", "note": "The film leaves its phase with the dopants in the second layer and in the middle, so no value here counts from that. The undoped film may have such a lower form too, whether or not its own record has found one, so this doesn't show that the dopants cause it."}, {"member": "tetragonal (P4₂/nmc), (101)", "r²SCAN+rVV10": -0.141, "r²SCAN": -0.175, "PBEsol": -0.151, "LDA": -0.09, "one-shot HSE06": -0.244}], "agreement": {"margin": 0.03, "all methods": {"on_each_member's_sign": {"agree": 6, "disagree": 0}, "on_each_pair's_order": {"agree": 14, "disagree": 1}}, "r²SCAN against r²SCAN+rVV10": {"on_each_member's_sign": {"agree": 6, "disagree": 0}, "on_each_pair's_order": {"agree": 15, "disagree": 0}, "mean_difference": 0.03, "mean_absolute_difference_as_percent_of_the_mean_size": 12.0, "mean_absolute_difference_in_changes_between_members_as_percent_of_their_mean_size": 19.0}, "PBEsol against r²SCAN+rVV10": {"on_each_member's_sign": {"agree": 6, "disagree": 0}, "on_each_pair's_order": {"agree": 15, "disagree": 0}, "mean_difference": 0.00117, "mean_absolute_difference_as_percent_of_the_mean_size": 6.3, "mean_absolute_difference_in_changes_between_members_as_percent_of_their_mean_size": 8.7}, "LDA against r²SCAN+rVV10": {"on_each_member's_sign": {"agree": 6, "disagree": 0}, "on_each_pair's_order": {"agree": 14, "disagree": 1}, "mean_difference": -0.0787, "mean_absolute_difference_as_percent_of_the_mean_size": 17.2, "mean_absolute_difference_in_changes_between_members_as_percent_of_their_mean_size": 21.5}, "one-shot HSE06 against r²SCAN+rVV10": {"on_each_member's_sign": {"agree": 6, "disagree": 0}, "on_each_pair's_order": {"agree": 15, "disagree": 0}, "mean_difference": -0.0258, "mean_absolute_difference_as_percent_of_the_mean_size": 23.2, "mean_absolute_difference_in_changes_between_members_as_percent_of_their_mean_size": 30.0}}}, {"quantity": "the segregation energy from the second to the top layer, in eV for each atom of the first-named dopant", "methods_and_checks": ["Single points, in VASP unless another code is named, on r²SCAN+rVV10 structures that the learned potential PET-MAD searched, at 0 K with static nuclei. One-shot HSE06 is HSE06's energy and levels on r²SCAN+rVV10's orbitals, without self-consistency. Each member is in the lowest form that was found to keep its phase and its dopants' depth, and their sites in those needn't be alike. r²SCAN+rVV10's segregation energies, against 4 estimated from annealed surfaces (Y in ZrO2 and Al2O3, Ca in MgO and Mg in Al2O3): 143% off on average (our mark is 50%), and 3 are too large in size; 4 of 4 have the right sign. This missed our marks. Their trends across dopants, and the solution energies, are unchecked. A search with twice the effort, from another seed, found a lower form, by over 0.05 eV a cell, in 3 of 35 of the dopants' depths that keep their phase. The largest gain was 1.05 eV a cell, or 70% of their mean solution energy."], "members": [{"member": "antipolar orthorhombic (Pbca), (001)", "note": "Its record lists doubts. Both faces are grooved, as each outer plane has only half of its cations, in ridges. The layers here are equal groups of cations in order of height, so the top one is the ridge and half of the plane under it, and the second has the rest of that plane and half of the next. The middle has that one's other half, so a dopant there can lie as near a face as one in the second layer. Depths count from halfway up the ridge.", "r²SCAN+rVV10": -0.863, "r²SCAN": -0.863, "PBEsol": -0.642, "LDA": -0.679, "one-shot HSE06": -0.781}, {"member": "monoclinic (P2₁/c), (-111)", "r²SCAN+rVV10": -1.088, "r²SCAN": -1.067, "PBEsol": -0.997, "LDA": -0.989, "one-shot HSE06": -1.116}, {"member": "monoclinic (P2₁/c), (001)", "note": "Its record lists doubts.", "r²SCAN+rVV10": -1.443, "r²SCAN": -1.458, "PBEsol": -1.512, "LDA": -1.655, "one-shot HSE06": -1.625}, {"member": "monoclinic (P2₁/c), (111)", "r²SCAN+rVV10": -1.092, "r²SCAN": -1.075, "PBEsol": -1.069, "LDA": -1.072, "one-shot HSE06": -1.049}, {"member": "polar orthorhombic (Pca2₁), (010)", "note": "Its record lists doubts.", "r²SCAN+rVV10": -0.013, "r²SCAN": -0.059, "PBEsol": 0.051, "LDA": 0.112, "one-shot HSE06": -0.179}, {"member": "polar orthorhombic (Pca2₁), (100)", "note": "The film leaves its phase with the dopants in the second layer and in the middle, so no value here counts from that. The undoped film may have such a lower form too, whether or not its own record has found one, so this doesn't show that the dopants cause it."}, {"member": "tetragonal (P4₂/nmc), (101)", "r²SCAN+rVV10": 0.021, "r²SCAN": 0.023, "PBEsol": 0.064, "LDA": 0.085, "one-shot HSE06": 0.031}], "agreement": {"margin": 0.03, "all methods": {"on_each_member's_sign": {"agree": 4, "disagree": 1, "too_close_to_tell": 1}, "on_each_pair's_order": {"agree": 13, "disagree": 1, "too_close_to_tell": 1}}, "r²SCAN against r²SCAN+rVV10": {"on_each_member's_sign": {"agree": 4, "disagree": 0, "too_close_to_tell": 2}, "on_each_pair's_order": {"agree": 14, "disagree": 0, "too_close_to_tell": 1}, "mean_difference": -0.0035, "mean_absolute_difference_as_percent_of_the_mean_size": 2.2, "mean_absolute_difference_in_changes_between_members_as_percent_of_their_mean_size": 4.0}, "PBEsol against r²SCAN+rVV10": {"on_each_member's_sign": {"agree": 4, "disagree": 0, "too_close_to_tell": 2}, "on_each_pair's_order": {"agree": 13, "disagree": 0, "too_close_to_tell": 2}, "mean_difference": 0.0622, "mean_absolute_difference_as_percent_of_the_mean_size": 11.3, "mean_absolute_difference_in_changes_between_members_as_percent_of_their_mean_size": 15.5}, "LDA against r²SCAN+rVV10": {"on_each_member's_sign": {"agree": 4, "disagree": 0, "too_close_to_tell": 2}, "on_each_pair's_order": {"agree": 13, "disagree": 0, "too_close_to_tell": 2}, "mean_difference": 0.0467, "mean_absolute_difference_as_percent_of_the_mean_size": 15.6, "mean_absolute_difference_in_changes_between_members_as_percent_of_their_mean_size": 21.6}, "one-shot HSE06 against r²SCAN+rVV10": {"on_each_member's_sign": {"agree": 4, "disagree": 0, "too_close_to_tell": 2}, "on_each_pair's_order": {"agree": 14, "disagree": 0, "too_close_to_tell": 1}, "mean_difference": -0.0402, "mean_absolute_difference_as_percent_of_the_mean_size": 11.3, "mean_absolute_difference_in_changes_between_members_as_percent_of_their_mean_size": 18.4}}}, {"quantity": "the solution energy in the middle, against the dopants' and the host's own compounds, in eV for each atom of the first-named dopant", "methods_and_checks": ["Single points, in VASP unless another code is named, on r²SCAN+rVV10 structures that the learned potential PET-MAD searched, at 0 K with static nuclei. One-shot HSE06 is HSE06's energy and levels on r²SCAN+rVV10's orbitals, without self-consistency. Each member is in the lowest form that was found to keep its phase and its dopants' depth, and their sites in those needn't be alike. r²SCAN+rVV10's segregation energies, against 4 estimated from annealed surfaces (Y in ZrO2 and Al2O3, Ca in MgO and Mg in Al2O3): 143% off on average (our mark is 50%), and 3 are too large in size; 4 of 4 have the right sign. This missed our marks. Their trends across dopants, and the solution energies, are unchecked. A search with twice the effort, from another seed, found a lower form, by over 0.05 eV a cell, in 3 of 35 of the dopants' depths that keep their phase. The largest gain was 1.05 eV a cell, or 70% of their mean solution energy."], "members": [{"member": "antipolar orthorhombic (Pbca), (001)", "note": "Its record lists doubts. Both faces are grooved, as each outer plane has only half of its cations, in ridges. The layers here are equal groups of cations in order of height, so the top one is the ridge and half of the plane under it, and the second has the rest of that plane and half of the next. The middle has that one's other half, so a dopant there can lie as near a face as one in the second layer. Depths count from halfway up the ridge.", "r²SCAN+rVV10": 2.097, "r²SCAN": 2.09, "PBEsol": 1.913, "LDA": 1.963, "one-shot HSE06": 2.086}, {"member": "monoclinic (P2₁/c), (-111)", "r²SCAN+rVV10": 2.078, "r²SCAN": 2.124, "PBEsol": 1.995, "LDA": 1.968, "one-shot HSE06": 2.2}, {"member": "monoclinic (P2₁/c), (001)", "note": "Its record lists doubts.", "r²SCAN+rVV10": 1.081, "r²SCAN": 1.26, "PBEsol": 1.256, "LDA": 1.178, "one-shot HSE06": 1.557}, {"member": "monoclinic (P2₁/c), (111)", "r²SCAN+rVV10": 2.079, "r²SCAN": 2.11, "PBEsol": 2.014, "LDA": 2.054, "one-shot HSE06": 2.209}, {"member": "polar orthorhombic (Pca2₁), (001), with 2 × (OH⁻ added on the polarisation's positive face and H⁺ added on its negative one)", "note": "Its top is the polarisation's negative face.", "r²SCAN+rVV10": 1.159, "r²SCAN": 1.203, "PBEsol": 1.132, "LDA": 1.13, "one-shot HSE06": 1.388}, {"member": "polar orthorhombic (Pca2₁), (010)", "note": "Its record lists doubts.", "r²SCAN+rVV10": 0.689, "r²SCAN": 0.8, "PBEsol": 0.646, "LDA": 0.59, "one-shot HSE06": 1.042}, {"member": "polar orthorhombic (Pca2₁), (100)", "note": "The film leaves its phase with the dopants in the second layer and in the middle, so no value here counts from that. The undoped film may have such a lower form too, whether or not its own record has found one, so this doesn't show that the dopants cause it."}, {"member": "polar orthorhombic (Pca2₁), (111), with 1 × (OH⁻ added on the polarisation's positive face and H⁺ added on its negative one)", "note": "Its record lists doubts. Its top is the polarisation's negative face.", "r²SCAN+rVV10": 2.106, "r²SCAN": 2.139, "PBEsol": 1.985, "LDA": 1.937, "one-shot HSE06": 2.228}, {"member": "tetragonal (P4₂/nmc), (101)", "r²SCAN+rVV10": 0.875, "r²SCAN": 0.965, "PBEsol": 0.791, "LDA": 0.726, "one-shot HSE06": 1.106}], "agreement": {"margin": 0.03, "all methods": {"on_each_member's_sign": {"agree": 8, "disagree": 0}, "on_each_pair's_order": {"agree": 21, "disagree": 1, "too_close_to_tell": 6}}, "r²SCAN against r²SCAN+rVV10": {"on_each_member's_sign": {"agree": 8, "disagree": 0}, "on_each_pair's_order": {"agree": 21, "disagree": 1, "too_close_to_tell": 6}, "mean_difference": 0.0659, "mean_absolute_difference_as_percent_of_the_mean_size": 4.4, "mean_absolute_difference_in_changes_between_members_as_percent_of_their_mean_size": 9.4}, "PBEsol against r²SCAN+rVV10": {"on_each_member's_sign": {"agree": 8, "disagree": 0}, "on_each_pair's_order": {"agree": 21, "disagree": 1, "too_close_to_tell": 6}, "mean_difference": -0.054, "mean_absolute_difference_as_percent_of_the_mean_size": 6.4, "mean_absolute_difference_in_changes_between_members_as_percent_of_their_mean_size": 15.7}, "LDA against r²SCAN+rVV10": {"on_each_member's_sign": {"agree": 8, "disagree": 0}, "on_each_pair's_order": {"agree": 21, "disagree": 1, "too_close_to_tell": 6}, "mean_difference": -0.0773, "mean_absolute_difference_as_percent_of_the_mean_size": 6.7, "mean_absolute_difference_in_changes_between_members_as_percent_of_their_mean_size": 14.1}, "one-shot HSE06 against r²SCAN+rVV10": {"on_each_member's_sign": {"agree": 8, "disagree": 0}, "on_each_pair's_order": {"agree": 21, "disagree": 1, "too_close_to_tell": 6}, "mean_difference": 0.207, "mean_absolute_difference_as_percent_of_the_mean_size": 13.8, "mean_absolute_difference_in_changes_between_members_as_percent_of_their_mean_size": 25.0}}}, {"quantity": "the solution energy in the top layer, against the dopants' and the host's own compounds, in eV for each atom of the first-named dopant", "methods_and_checks": ["Single points, in VASP unless another code is named, on r²SCAN+rVV10 structures that the learned potential PET-MAD searched, at 0 K with static nuclei. One-shot HSE06 is HSE06's energy and levels on r²SCAN+rVV10's orbitals, without self-consistency. Each member is in the lowest form that was found to keep its phase and its dopants' depth, and their sites in those needn't be alike. r²SCAN+rVV10's segregation energies, against 4 estimated from annealed surfaces (Y in ZrO2 and Al2O3, Ca in MgO and Mg in Al2O3): 143% off on average (our mark is 50%), and 3 are too large in size; 4 of 4 have the right sign. This missed our marks. Their trends across dopants, and the solution energies, are unchecked. A search with twice the effort, from another seed, found a lower form, by over 0.05 eV a cell, in 3 of 35 of the dopants' depths that keep their phase. The largest gain was 1.05 eV a cell, or 70% of their mean solution energy."], "members": [{"member": "antipolar orthorhombic (Pbca), (001)", "note": "Its record lists doubts. Both faces are grooved, as each outer plane has only half of its cations, in ridges. The layers here are equal groups of cations in order of height, so the top one is the ridge and half of the plane under it, and the second has the rest of that plane and half of the next. The middle has that one's other half, so a dopant there can lie as near a face as one in the second layer. Depths count from halfway up the ridge.", "r²SCAN+rVV10": -0.252, "r²SCAN": -0.027, "PBEsol": -0.157, "LDA": -0.438, "one-shot HSE06": 0.155}, {"member": "monoclinic (P2₁/c), (-111)", "r²SCAN+rVV10": 0.932, "r²SCAN": 1.013, "PBEsol": 0.883, "LDA": 0.81, "one-shot HSE06": 0.98}, {"member": "monoclinic (P2₁/c), (001)", "note": "Its record lists doubts.", "r²SCAN+rVV10": -0.764, "r²SCAN": -0.671, "PBEsol": -0.702, "LDA": -0.86, "one-shot HSE06": -0.639}, {"member": "monoclinic (P2₁/c), (111)", "r²SCAN+rVV10": 0.409, "r²SCAN": 0.513, "PBEsol": 0.4, "LDA": 0.242, "one-shot HSE06": 0.543}, {"member": "polar orthorhombic (Pca2₁), (001), with 2 × (OH⁻ added on the polarisation's positive face and H⁺ added on its negative one)", "note": "Its top is the polarisation's negative face.", "r²SCAN+rVV10": -0.719, "r²SCAN": -0.637, "PBEsol": -0.771, "LDA": -0.93, "one-shot HSE06": -0.666}, {"member": "polar orthorhombic (Pca2₁), (010)", "note": "Its record lists doubts.", "r²SCAN+rVV10": -0.218, "r²SCAN": -0.172, "PBEsol": -0.173, "LDA": -0.225, "one-shot HSE06": -0.165}, {"member": "polar orthorhombic (Pca2₁), (100)", "note": "The film leaves its phase with the dopants in the second layer and in the middle, so no value here counts from that. The undoped film may have such a lower form too, whether or not its own record has found one, so this doesn't show that the dopants cause it.", "r²SCAN+rVV10": -0.084, "r²SCAN": 0.004, "PBEsol": -0.251, "LDA": -0.423, "one-shot HSE06": -0.036}, {"member": "polar orthorhombic (Pca2₁), (111), with 1 × (OH⁻ added on the polarisation's positive face and H⁺ added on its negative one)", "note": "Its record lists doubts. Its top is the polarisation's negative face.", "r²SCAN+rVV10": 0.722, "r²SCAN": 0.787, "PBEsol": 0.574, "LDA": 0.472, "one-shot HSE06": 0.815}, {"member": "tetragonal (P4₂/nmc), (101)", "r²SCAN+rVV10": 0.755, "r²SCAN": 0.813, "PBEsol": 0.704, "LDA": 0.721, "one-shot HSE06": 0.892}], "agreement": {"margin": 0.03, "all methods": {"on_each_member's_sign": {"agree": 7, "disagree": 1, "too_close_to_tell": 1}, "on_each_pair's_order": {"agree": 31, "disagree": 4, "too_close_to_tell": 1}}, "r²SCAN against r²SCAN+rVV10": {"on_each_member's_sign": {"agree": 7, "disagree": 0, "too_close_to_tell": 2}, "on_each_pair's_order": {"agree": 34, "disagree": 1, "too_close_to_tell": 1}, "mean_difference": 0.0936, "mean_absolute_difference_as_percent_of_the_mean_size": 17.3, "mean_absolute_difference_in_changes_between_members_as_percent_of_their_mean_size": 6.7}, "PBEsol against r²SCAN+rVV10": {"on_each_member's_sign": {"agree": 9, "disagree": 0}, "on_each_pair's_order": {"agree": 32, "disagree": 3, "too_close_to_tell": 1}, "mean_difference": -0.0304, "mean_absolute_difference_as_percent_of_the_mean_size": 14.0, "mean_absolute_difference_in_changes_between_members_as_percent_of_their_mean_size": 13.9}, "LDA against r²SCAN+rVV10": {"on_each_member's_sign": {"agree": 9, "disagree": 0}, "on_each_pair's_order": {"agree": 33, "disagree": 2, "too_close_to_tell": 1}, "mean_difference": -0.157, "mean_absolute_difference_as_percent_of_the_mean_size": 29.1, "mean_absolute_difference_in_changes_between_members_as_percent_of_their_mean_size": 16.5}, "one-shot HSE06 against r²SCAN+rVV10": {"on_each_member's_sign": {"agree": 8, "disagree": 1}, "on_each_pair's_order": {"agree": 33, "disagree": 2, "too_close_to_tell": 1}, "mean_difference": 0.122, "mean_absolute_difference_as_percent_of_the_mean_size": 22.6, "mean_absolute_difference_in_changes_between_members_as_percent_of_their_mean_size": 14.1}}}, {"quantity": "the change in the top's vacuum level over the bottom's, with the dopants in the top layer, in eV", "methods_and_checks": [{"for": ["antipolar orthorhombic (Pbca), (001)", "monoclinic (P2₁/c), (-111)", "monoclinic (P2₁/c), (001)", "monoclinic (P2₁/c), (111)", "polar orthorhombic (Pca2₁), (010)", "polar orthorhombic (Pca2₁), (100)", "tetragonal (P4₂/nmc), (101)"], "about": "Single points, in VASP unless another code is named, on r²SCAN+rVV10 structures that the learned potential PET-MAD searched, at 0 K with static nuclei. One-shot HSE06 is HSE06's energy and levels on r²SCAN+rVV10's orbitals, without self-consistency. Each member is in the lowest form that was found to keep its phase and its dopants' depth, and their sites in those needn't be alike. It hasn't been checked against measurements. A search with twice the effort, from another seed, found a lower form, by over 0.05 eV a cell, in 3 of 35 of the dopants' depths that keep their phase. The largest gain was 1.05 eV a cell, or 70% of their mean solution energy. A doped film often has several nearly tied forms, and which is lowest can change the vacuum's step by 1 eV, or as much as its whole size."}, {"for": ["polar orthorhombic (Pca2₁), (001), with 2 × (OH⁻ added on the polarisation's positive face and H⁺ added on its negative one)", "polar orthorhombic (Pca2₁), (111), with 1 × (OH⁻ added on the polarisation's positive face and H⁺ added on its negative one)"], "about": "Single points, in VASP unless another code is named, on r²SCAN+rVV10 structures that the learned potential PET-MAD searched, at 0 K with static nuclei. One-shot HSE06 is HSE06's energy and levels on r²SCAN+rVV10's orbitals, without self-consistency. Each member is in the lowest form that was found to keep its phase and its dopants' depth, and their sites in those needn't be alike. It hasn't been checked against measurements. A search with twice the effort, from another seed, found a lower form, by over 0.05 eV a cell, in 3 of 35 of the dopants' depths that keep their phase. The largest gain was 1.05 eV a cell, or 70% of their mean solution energy. With hydrogen on the faces, the levels depend on which of several nearly tied arrangements is lowest. In 33 of our first 94 watered films with several forms, those within 0.1 eV of each other differed by over 0.5 eV in the vacuum's step, and by up to 1.9 eV, or 30% of an ionisation energy. A doped film often has several nearly tied forms, and which is lowest can change the vacuum's step by 1 eV, or as much as its whole size."}], "members": [{"member": "antipolar orthorhombic (Pbca), (001)", "note": "Its record lists doubts. Both faces are grooved, as each outer plane has only half of its cations, in ridges. The layers here are equal groups of cations in order of height, so the top one is the ridge and half of the plane under it, and the second has the rest of that plane and half of the next. The middle has that one's other half, so a dopant there can lie as near a face as one in the second layer. Depths count from halfway up the ridge.", "r²SCAN+rVV10": -1.35, "r²SCAN": -1.36, "PBEsol": -1.25, "LDA": -1.26}, {"member": "monoclinic (P2₁/c), (-111)", "r²SCAN+rVV10": 0.7, "r²SCAN": 0.7, "PBEsol": 0.65, "LDA": 0.65}, {"member": "monoclinic (P2₁/c), (001)", "note": "Its record lists doubts. "}, {"member": "monoclinic (P2₁/c), (111)", "r²SCAN+rVV10": 0.33, "r²SCAN": 0.33, "PBEsol": 0.31, "LDA": 0.31}, {"member": "polar orthorhombic (Pca2₁), (001), with 2 × (OH⁻ added on the polarisation's positive face and H⁺ added on its negative one)", "note": "Its top is the polarisation's negative face.", "r²SCAN+rVV10": 0.96, "r²SCAN": 0.96, "PBEsol": 0.94, "LDA": 0.96}, {"member": "polar orthorhombic (Pca2₁), (010)", "note": "Its record lists doubts.", "r²SCAN+rVV10": -0.12, "r²SCAN": -0.12, "PBEsol": -0.1, "LDA": -0.11}, {"member": "polar orthorhombic (Pca2₁), (100)", "note": "The film leaves its phase with the dopants in the second layer and in the middle, so no value here counts from that. The undoped film may have such a lower form too, whether or not its own record has found one, so this doesn't show that the dopants cause it.", "r²SCAN+rVV10": 0.87, "r²SCAN": 0.88, "PBEsol": 0.79, "LDA": 0.8}, {"member": "polar orthorhombic (Pca2₁), (111), with 1 × (OH⁻ added on the polarisation's positive face and H⁺ added on its negative one)", "note": "Its record lists doubts. Its top is the polarisation's negative face.", "r²SCAN+rVV10": 0.79, "r²SCAN": 0.8, "PBEsol": 0.77, "LDA": 0.78}, {"member": "tetragonal (P4₂/nmc), (101)", "r²SCAN+rVV10": 0.8, "r²SCAN": 0.81, "PBEsol": 0.71, "LDA": 0.72}]}, {"quantity": "the segregation energy from the middle to the bottom layer, in eV for each atom of the first-named dopant", "methods_and_checks": ["Single points, in VASP unless another code is named, on r²SCAN+rVV10 structures that the learned potential PET-MAD searched, at 0 K with static nuclei. One-shot HSE06 is HSE06's energy and levels on r²SCAN+rVV10's orbitals, without self-consistency. Each member is in the lowest form that was found to keep its phase and its dopants' depth, and their sites in those needn't be alike. r²SCAN+rVV10's segregation energies, against 4 estimated from annealed surfaces (Y in ZrO2 and Al2O3, Ca in MgO and Mg in Al2O3): 143% off on average (our mark is 50%), and 3 are too large in size; 4 of 4 have the right sign. This missed our marks. Their trends across dopants, and the solution energies, are unchecked. A search with twice the effort, from another seed, found a lower form, by over 0.05 eV a cell, in 3 of 35 of the dopants' depths that keep their phase. The largest gain was 1.05 eV a cell, or 70% of their mean solution energy."], "members": [{"member": "polar orthorhombic (Pca2₁), (001), with 2 × (OH⁻ added on the polarisation's positive face and H⁺ added on its negative one)", "note": "Its top is the polarisation's negative face.", "r²SCAN+rVV10": -1.124, "r²SCAN": -1.037, "PBEsol": -1.028, "LDA": -1.141, "one-shot HSE06": -1.051}, {"member": "polar orthorhombic (Pca2₁), (111), with 1 × (OH⁻ added on the polarisation's positive face and H⁺ added on its negative one)", "note": "Its record lists doubts. Its top is the polarisation's negative face.", "r²SCAN+rVV10": -1.451, "r²SCAN": -1.35, "PBEsol": -1.42, "LDA": -1.562, "one-shot HSE06": -1.455}], "agreement": {"margin": 0.03, "all methods": {"on_each_member's_sign": {"agree": 2, "disagree": 0}, "on_each_pair's_order": {"agree": 1, "disagree": 0}}, "r²SCAN against r²SCAN+rVV10": {"on_each_member's_sign": {"agree": 2, "disagree": 0}, "on_each_pair's_order": {"agree": 1, "disagree": 0}, "mean_difference": 0.094, "mean_absolute_difference_as_percent_of_the_mean_size": 7.3, "mean_absolute_difference_in_changes_between_members_as_percent_of_their_mean_size": 4.3}, "PBEsol against r²SCAN+rVV10": {"on_each_member's_sign": {"agree": 2, "disagree": 0}, "on_each_pair's_order": {"agree": 1, "disagree": 0}, "mean_difference": 0.0635, "mean_absolute_difference_as_percent_of_the_mean_size": 4.9, "mean_absolute_difference_in_changes_between_members_as_percent_of_their_mean_size": 19.9}, "LDA against r²SCAN+rVV10": {"on_each_member's_sign": {"agree": 2, "disagree": 0}, "on_each_pair's_order": {"agree": 1, "disagree": 0}, "mean_difference": -0.064, "mean_absolute_difference_as_percent_of_the_mean_size": 5.0, "mean_absolute_difference_in_changes_between_members_as_percent_of_their_mean_size": 28.7}, "one-shot HSE06 against r²SCAN+rVV10": {"on_each_member's_sign": {"agree": 2, "disagree": 0}, "on_each_pair's_order": {"agree": 1, "disagree": 0}, "mean_difference": 0.0345, "mean_absolute_difference_as_percent_of_the_mean_size": 3.0, "mean_absolute_difference_in_changes_between_members_as_percent_of_their_mean_size": 23.5}}}]}